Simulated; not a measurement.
{"formula": "La2Pd2Si", "space_group": "C2/c", "property": "orbital make-up of the electronic states", "method": {"name": "r²SCAN, with Löwdin's projections of the states", "program": "our DFT code", "known_error": "In our tests on 61 crystals, our DFT code and VASP agreed within 0.05 eV on a centre and 1 point on a share nine times in ten, but another choice of orbitals often changes a share by 10 to 60% of itself, and typically moves a centre by 0.1 eV, or by 0.3 for an early metal's d and 0.7 for a metal's p."}, "notes": ["Our DFT code projects the states on free atoms' orbitals, made orthogonal by Löwdin's method, and our own script averages over energy, so counts and shares are approximate.", "A shell's centre is the mean energy of the middle 80% of its filled states, over all its element's atoms, and its marks are the means around their 10% and 90% points. Its count includes its share of the bonds, so a formally empty shell has one too.", "Energies are from the Fermi level, and states are counted down to −12 eV, or −17 for La 5d and Si 3p. A shell may have gaps between its marks, so its centre is a mean and needn't be a level. Weight in a distant band can pull a mark far out, and the centre too.", "Densities of states are of both spins, and are converged to about 5%, except beside narrow peaks and in dips. Those at the Fermi level are averaged over about 0.1 eV, so beside a steep edge they take in its tail.", "The rest of the states lies in shells that aren't named, such as most elements' outer s, or in no orbital, as between the atoms. Most metals' empty p shells aren't projected on, so their neighbours' counts and shares take in part of that weight.", "The d shell of La is wide enough to take in part of the neighbours' states, so its weight in the filled states and at the Fermi level can be too high.", "The f shell of La is empty in the free atom, so its count is mixed in from other states, and its weight in the filled states and at the Fermi level depends much on the projection."], "values": {"filled_shells": {"La 5d": {"electrons_per_atom": 2.1, "centre_eV": -2.54, "lower_mark_eV": -5.5, "upper_mark_eV": -0.5}, "La 4f": {"electrons_per_atom": 0.2, "centre_eV": -2.12, "lower_mark_eV": -4.3, "upper_mark_eV": -0.4}, "Pd 4d": {"electrons_per_atom": 9.2, "centre_eV": -3.64, "lower_mark_eV": -4.7, "upper_mark_eV": -2.4}, "Si 3p": {"electrons_per_atom": 3.0, "centre_eV": -2.52, "lower_mark_eV": -4.8, "upper_mark_eV": -0.6}}, "states_at_the_fermi_level_per_eV_per_atom": 0.31, "mean_states_per_eV_per_atom_in_ranges_from_the_fermi_level": {"−1.5 to 0 eV": 0.51, "−0.3 to 0 eV": 0.3, "0 to 0.3 eV": 0.65, "0 to 1.5 eV": 0.94}, "shares_at_the_fermi_level_percent": {"La 5d": 57, "Pd 4d": 13, "Si 3p": 12, "La 4f": 6, "the rest": 13}, "states_at_the_fermi_level_per_eV_per_atom_of_its_element": {"La 5d": 0.44, "La 4f": 0.043, "Pd 4d": 0.1, "Si 3p": 0.18}}, "structure": {"cell": {"a": 9.874, "b": 5.65, "c": 8.277, "beta": 105.81}, "sites": [["La", "8f", 0.1502, 0.1412, 0.1523], ["Pd", "8f", 0.1266, 0.3765, 0.4954], ["Si", "4e", 0, 0.6681, 0.25]], "relaxed_in": "r²SCAN", "starting_structure": "a calculated one from the Alexandria database"}, "ground_state": {"method": "r²SCAN", "program": "our DFT code", "energy_above_hull_meV_per_atom": 66, "magnetic_order": "none"}, "notes_on_the_results": {"notes": ["Within 1.5 eV of the Fermi level the density of states, per eV and atom and averaged over about 0.1 eV, is highest (1.14) at +0.70 eV. Within 1.5 eV of the Fermi level it is lowest (0.26) at −0.10 eV."]}, "run_times": {"this_property": ["Our DFT code, r²SCAN single point with density of states (10 atoms, 320 k-points, 1,764-point k-mesh for the density of states): 42 s on 16 vCPUs (AMD EPYC)."]}}